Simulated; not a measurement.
{"formula": "Cs2KV2F7", "space_group": "I4/mmm", "property": "magnetic ground state among collinear orders", "method": {"name": "r²SCAN+U (U = 1 eV on V)", "program": "dft", "known_error": "On oxides and halides with a U in our tests, it told rightly whether a magnet has a net moment or is an antiferromagnet in 158 of 184, missed measured ordered moments by 0.3 μB on average, and gave an order to 10 of 11 that really have none. Its competing phases and elements may have used any of our builds. Put on one zero, their energies agreed within 0.13 meV per atom in nine of ten, but about one magnetic run in fifty ended in another state."}, "notes": ["The moments are spins alone, and a site's is that within a sphere whose radius is about 0.4 of its atom's shortest bond.", "In our tests on five chlorides and bromides, the gap in r²SCAN with a U was up to 1.5 eV too narrow. We have tested no fluoride, whose gap may be several eV too narrow."], "caution": "Some of these results are doubtful; see the notes after them.", "values": {"magnetic_order": "antiferromagnetic", "kind_of_order_is_decided_in_this_method": true, "net_moment_μB_per_formula_unit": 0.0, "site_moments_μB": {"V": [2.25, -2.25]}, "list_of_orders": [{"order": "the ground state's order (spins opposed in all of the V–V pairs at 4.12 Å, all at 4.21 Å and half at 7.97 Å)", "energy_meV_per_magnetic_atom": -25}, {"order": "spins opposed in none of the V–V pairs at 4.12 Å, all at 4.21 Å and half at 7.97 Å", "energy_meV_per_magnetic_atom": -19.0}, {"order": "spins opposed in all of the V–V pairs at 4.12 Å, half at 4.21 Å and half at 7.97 Å", "energy_meV_per_magnetic_atom": -15.3}, {"order": "spins opposed in none of the V–V pairs at 4.12 Å, half at 4.21 Å and half at 7.97 Å", "energy_meV_per_magnetic_atom": -9.5}, {"order": "parallel spins", "energy_meV_per_magnetic_atom": 0}]}, "structure": {"cell": {"a": 4.211, "c": 23.027}, "sites": [["Cs", "4e", 0, 0, 0.1843], ["K", "2a", 0, 0, 0], ["V", "4e", 0, 0, 0.4104], ["F", "2b", 0, 0, 0.5], ["F", "4e", 0, 0, 0.3197], ["F", "8g", 0, 0.5, 0.0869]], "relaxed_in": "r²SCAN+U (U = 1 eV on V)", "starting_structure": "a calculated one from the Alexandria database"}, "ground_state": {"method": "r²SCAN+U", "program": "dft", "energy_above_hull_meV_per_atom": 8}, "notes_on_the_results": {"notes": ["By their coarse meshes of k-points, the list's energies can be several meV off.", "The lowest calculated mixture of competing phases rests on the fitted energy of V, with which that metal's compounds are usually off by 0.1 eV for each of its atoms, and seldom by over 0.3. Alloys and other metal-rich compounds of V are left out in r²SCAN+U, and one of them might lower the mixture.", "Spins are opposed in all of the V–V pairs at 4.12 Å and in all at 4.21 Å. The pairs that F bridges at over 140° are V–F–V at 4.12 Å (180°) and 4.21 Å (177°), all opposed.", "This is the lowest state found from nine collinear starts. The list's distances and energies, per V, are from rougher runs with fewer k-points, on the structure relaxed from parallel spins. With the full k-points, and relaxed only where that promised a gain, this state lies 25 meV per V below parallel spins. Relaxing this order promised next to no gain, so its structure is the one to which the parallel start relaxed. The list leaves out further states, from −5.8 up."]}}